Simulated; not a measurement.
{"formula": "Ba5Sb4", "space_group": "Cmce", "property": "point defect", "of": {"defect": "Sn on Sb's site", "site": ["Sb", "8f", 0, 0.1129, 0.6127]}, "method": {"name": "DD-RSH-CAM supercell at one k-point, with the atoms held where r²SCAN+rVV10 left them after a search in PBEsol, and corrected for its size", "program": "Our DFT code for the hybrid's energies, with VASP 6.6.1 for the search and the defect's orbitals, our DFT code for the band gap and the permittivities, and pydefect 0.10.1 for the correction", "known_error": "Four deep acceptors' levels were 0.4 to 1.2 eV deeper than measured. Those checks against measurement, and any on this hybrid's levels in the notes, took its energies from VASP, and weren't repeated with our DFT code's, which are used here."}, "notes": ["Only the nearest neighbours are listed, so longer bonds may be left out."], "caution": "Some of these results are doubtful; see the notes after them.", "values": {"host_band_gap_eV": 0.79, "stable_charges": [0, -1], "further_charges_may_be_stable": true, "transition_levels": [{"charges": "0/-1", "above_valence_band_eV": 0.13, "below_conduction_band_eV": 0.66}]}, "structure": {"cell": {"a": 17.788, "b": 9.055, "c": 9.102}, "sites": [["Ba", "4a", 0, 0, 0], ["Ba", "16g", 0.1462, 0.1697, 0.3342], ["Sb", "8d", 0.1987, 0, 0], ["Sb", "8f", 0, 0.1129, 0.6127]], "relaxed_in": "r²SCAN+rVV10", "starting_structure": "a measured one from the Crystallography Open Database"}, "ground_state": {"method": "r²SCAN+rVV10", "program": "our DFT code", "energy_above_hull_meV_per_atom": 0, "magnetic_order": "none"}, "notes_on_the_results": {"notes": ["Charges from +1 to −1 were calculated, in a supercell of 54 atoms whose images lie 12.8 Å apart. There, at one mean-value k-point, away from Γ, VASP relaxed nine defect structures with PBEsol, and then, with r²SCAN+rVV10, the best at each charge that the defect held. A relaxation stops, often at its first step in the second functional, once it is predicted to gain under 4 meV more in the first or 8 meV in the second, and that gain is counted. One that runs out of steps may have up to 50 meV left. The size correction (after Kumagai and Oba) uses a static permittivity of 18 to 20 by axis. Of two sites it is on the one that is lowest at a charge of −1, by 0.87 eV in PBEsol. Its other charges were started only there, and on another site its levels may differ.", "VASP then ran DD-RSH-CAM on two of the defect's structures and on the perfect cell, with the atoms held. Those are the states that were stable in r²SCAN or might become so, and the hybrid hasn't tested any other charge. The valence-band top is the perfect cell's highest level, moved by r²SCAN's step from its k-point to the true top, and the gap of 0.8 eV is DD-RSH-CAM's by our DFT code. These values leave out spin–orbit coupling, which narrows the ground state's gap by 0.02 eV. DD-RSH-CAM's share of exact exchange falls from 100% at short range to 10% at long range, which is the inverse of the crystal's electronic permittivity, and is half way between at 0.4 Å. Our DFT code then ran each of VASP's DD-RSH-CAM supercells again, with its own PAW files, starting from VASP's spins, and sought no other spin. The hybrid's energies and forces, the potentials for its size corrections and the perfect cell's levels are all our DFT code's. VASP's runs give only the shapes and heights of the defect's orbitals, which decide whether a state counts, and the atoms' shares of the spin.", "As the Fermi level rises through the gap, the defect's charge goes from 0 to −1. (0/−1) lies 0.13 eV above the valence-band top and 0.66 eV below the conduction-band bottom. No positive state was found to be stable in the gap (but no starting structure put a second hole into the first one's distortion).", "Counting from the valence-band top, the study from r²SCAN+rVV10's energies, in HSE06's gap of 0.7 eV, has (0/−1) at 0.10 eV. That puts (0/−1) 0.63 eV below HSE06's conduction-band bottom. That study's energy at a charge of 0 isn't plain r²SCAN's, whose self-interaction tends to spread a carrier. The trapped hole's energy is taken from its orbital, as calculated in the same structure without that carrier.", "At a charge of −1, it has 1 Sb at 2.95 Å, where Sb had 1 Sb at 2.90 Å. At a charge of 0, with one unpaired electron and 57% of the atoms' spin on one Sn, it has 1 Sb at 2.89 Å, where Sb had 1 Sb at 2.90 Å.", "The remaining notes are on the crystal's structure and ground state.", "In r²SCAN+rVV10, a gap as narrow as this crystal's is often half the real one, or less."]}, "run_times": {"this_property": ["Our DFT code, r²SCAN DFPT permittivity and Born charges with their ground state (18 atoms, 36 k-points, further k-points of its own for the field's response): 14 min on 4 vCPUs (Intel Xeon).", "Our DFT code, RPA@r²SCAN dielectric matrix at one q-point with its ground state (18 atoms, 1 k-point, 3,058 empty bands, 100 eV screening cutoff): 2.1 min on 16 vCPUs (AMD EPYC).", "Our DFT code, DD-RSH-CAM single point (18 atoms, 3×3×3 k-mesh): 4.0 min on 32 vCPUs (AMD EPYC).", "Our DFT code, DD-RSH-CAM's screened stand-in single point with band energies (18 atoms, 3×3×3 k-mesh, bands at 6 k-points): 7.5 min on 32 vCPUs (AMD EPYC).", "Our DFT code, r²SCAN single point, 2 runs (18 atoms): 23 s (3×3×3 k-mesh) and 34 s (72 k-points) on 4 vCPUs (Intel Xeon).", "Our DFT code, r²SCAN single point with band energies, 2 runs (18 atoms, 36 k-points): 17 s (bands at 52 k-points) and 17 s (bands at 46 k-points) on 16 vCPUs (AMD EPYC).", "Our DFT code, r²SCAN single point with band energies, 2 runs (18 atoms, 36 k-points): 26 s (bands at 7 k-points) and 2.1 min (bands at 33 k-points) on 4 vCPUs (Intel Xeon).", "Our DFT code, HSE06 single point with band energies (18 atoms, 3×3×3 k-mesh, bands at 5 k-points): 6.2 min on 32 vCPUs (AMD EPYC).", "Our DFT code, r²SCAN single point with band energies (18 atoms, 36 k-points, bands at 4 k-points): 33 s on 4 vCPUs (AMD EPYC).", "Our DFT code, r²SCAN DFPT Γ-point phonons, permittivity and Born charges with their ground state (18 atoms, 36 k-points, further k-points of its own for the field's response): 2.6 min on 16 vCPUs (AMD EPYC).", "pydefect, finite-size charge corrections, 18 runs: 2 to 4 s each on 4 vCPUs (AMD EPYC), summing to 44 s.", "Our DFT code, DD-RSH-CAM single point of a supercell, 3 runs (54 atoms, 1 k-point): from 6.0 min to 20 min (spin-polarised) on 4 vCPUs (Intel Xeon), summing to 33 min.", "Its runs, timed or not, include those on the perfect crystal, and the semilocal search for the defect's structures."]}}